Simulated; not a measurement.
{"formula": "Ni4Ir2GaSi", "space_group": "P-4m2", "property": "orbital make-up of the electronic states", "method": {"name": "r²SCAN, with Löwdin's projections of the states", "program": "our DFT code", "known_error": "In our tests on 61 crystals, our DFT code and VASP agreed within 0.05 eV on a centre and 1 point on a share nine times in ten, but another choice of orbitals often changes a share by 10 to 60% of itself, and typically moves a centre by 0.1 eV, or by 0.3 for an early metal's d and 0.7 for a metal's p."}, "notes": ["Our DFT code projects the states on free atoms' orbitals, made orthogonal by Löwdin's method, and our own script averages over energy, so counts and shares are approximate.", "A shell's centre is the mean energy of the middle 80% of its filled states, over all its element's atoms, and its marks are the means around their 10% and 90% points. Its count includes its share of the bonds, so a formally empty shell has one too.", "Energies are from the Fermi level, and states are counted down to −12 eV, or −17 for Ga 4s, Ga 4p and Si 3p. A shell may have gaps between its marks, so its centre is a mean and needn't be a level. Weight in a distant band can pull a mark far out, and the centre too.", "Densities of states are of both spins, and are converged to about 5%, except beside narrow peaks and in dips. Those at the Fermi level are averaged over about 0.1 eV, so beside a steep edge they take in its tail.", "The rest of the states lies in shells that aren't named, such as most elements' outer s, or in no orbital, as between the atoms. Most metals' empty p shells aren't projected on, so their neighbours' counts and shares take in part of that weight.", "These states are calculated without spin–orbit coupling, which would split Ir 5d.", "The remaining notes are on the crystal's structure and ground state.", "r²SCAN can give a metal moments that are too large, or that the real one lacks, and can choose the wrong order."], "caution": "The crystal's structure or ground state is in some doubt; see the notes after the results.", "values": {"filled_shells": {"Ni 3d": {"electrons_per_atom": 8.8, "centre_eV": -2.23, "lower_mark_eV": -4.5, "upper_mark_eV": -0.8}, "Ir 5d": {"electrons_per_atom": 8.1, "centre_eV": -3.55, "lower_mark_eV": -6.1, "upper_mark_eV": -0.9}, "Ga 4s": {"electrons_per_atom": 1.2, "centre_eV": -7.91, "lower_mark_eV": -9.7, "upper_mark_eV": -3.1}, "Ga 4p": {"electrons_per_atom": 2.5, "centre_eV": -4.46, "lower_mark_eV": -7.5, "upper_mark_eV": -1.6}, "Si 3p": {"electrons_per_atom": 3.0, "centre_eV": -5.42, "lower_mark_eV": -7.6, "upper_mark_eV": -1.8}}, "states_at_the_fermi_level_per_eV_per_atom": 0.88, "mean_states_per_eV_per_atom_in_ranges_from_the_fermi_level": {"−1.5 to 0 eV": 1.21, "−0.3 to 0 eV": 0.63, "0 to 0.3 eV": 0.92, "0 to 1.5 eV": 0.49}, "shares_at_the_fermi_level_percent": {"Ni 3d": 67, "Ir 5d": 23, "Ga 4p": 3, "Si 3p": 2, "the rest": 5}, "states_at_the_fermi_level_per_eV_per_atom_of_its_element": {"Ni 3d": 1.18, "Ir 5d": 0.8, "Ga 4s": 0.029, "Ga 4p": 0.18, "Si 3p": 0.17}}, "structure": {"cell": {"a": 3.778, "c": 6.749}, "sites": [["Ni", "1a", 0, 0, 0], ["Ni", "1c", 0.5, 0.5, 0.5], ["Ni", "2g", 0, 0.5, 0.2603], ["Ir", "2g", 0, 0.5, 0.736], ["Ga", "1b", 0.5, 0.5, 0], ["Si", "1d", 0, 0, 0.5]], "relaxed_in": "r²SCAN", "starting_structure": "a calculated one from the Open Quantum Materials Database"}, "ground_state": {"method": "r²SCAN", "program": "our DFT code", "energy_above_hull_meV_per_atom": 45, "magnetic_order": "ferromagnetic"}, "notes_on_the_results": {"notes": ["Within 1.5 eV of the Fermi level the density of states, per eV and atom and averaged over about 0.1 eV, is highest (2.00) at −1.05 eV. It stays above half of that from −2.93 to −0.68 eV, which reaches beyond those 1.5 eV. Within 1.5 eV of the Fermi level it is lowest (0.32) at +0.75 eV.", "The remaining notes are on the crystal's structure and ground state.", "The crystal's relaxation moved far from the starting structure."]}, "run_times": {"this_property": ["Our DFT code, r²SCAN single point with density of states (8 atoms, 486 k-points, 2,890-point k-mesh for the density of states, spin-polarised): 55 s on 16 vCPUs (AMD EPYC)."]}}